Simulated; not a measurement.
{"title": "A matched pair for the selective deposition of HfO₂: Hf(NMe₂)₄, with Si(nPr)(OMe)₃ as the inhibitor, on W(110) and on hydroxylated Si₃N₄", "precursor": "Hf(NMe₂)₄ [tetrakis(dimethylamido)hafnium]", "inhibitor": "Si(nPr)(OMe)₃ [trimethoxy(propyl)silane]", "co-reactant": "H₂O [water]", "series": ["Selective deposition: Hf(NMe₂)₄ [tetrakis(dimethylamido)hafnium], after each inhibitor, on two surfaces. The first is bare W(110), and the second is β-Si₃N₄(0001) with 6.0 OH and 6.0 NH per nm²", "Selective deposition: Hf(NMe₂)₄ [tetrakis(dimethylamido)hafnium], after Si(nPr)(OMe)₃ [trimethoxy(propyl)silane], on two surfaces. The first is bare W(110), and the second is each member in turn"], "method": "Plane-wave PAW DFT, on periodic slabs. Learned potentials quenched any glass and proposed the poses and paths, and r²SCAN+rVV10 refined the lowest, so it gives the structures, bond lengths and charges. The other functionals' energies are single points on those structures, with hybrids only where the slab has a gap. A lower pose or path may exist, and only a few sorts of first reaction were searched. On a layer those were up to three sorts at what is left of the surface, and one attack on the inhibitor.", "known_errors": "Such calculations failed our test of whether they predict a measured selectivity. A kinetic rule, which we fixed beforehand, turned their energies into a call of growth on one surface, on the other, or with no selectivity. It was right for 22 of 50 published cases (44%), where always saying “no selectivity” is right for 25. Of the 25 selective cases it got 6 and had 3 backwards, and it called 9 of the other 25 selective. Where all the functionals agreed it was right for 19 of 38. On 24 further cases it got 11, as does that same guess. This tests the slabs, the energies and that rule together, and says nothing of any one energy's accuracy. The simpler comparisons of rates that are given here weren't tested themselves, and neither they nor the methods' agreement should be read as a forecast of whether or where a film grows. Each surface is one small, ideal patch, which is taken to stay as it is. A rate is that of the most reactive site that was found, however scarce, so a face with few such sites can seem as reactive as one with many. Steps, grain boundaries, dirt, later reactions, the precursor's decomposition in the gas and the growth of nuclei are left out, so a ratio of first steps' rates isn't a film's selectivity. This method's transition states missed our check against measurements: r²SCAN+rVV10 put 18 of 19, mostly of small molecules on silicon and metals, lower against the gas than experiments do, and was off by 0.38 eV on average (76% of their mean size, or 3.7 decades in a rate at 250 °C), and rev-vdW-DF2 by 0.30 eV (59%). A second check judged r²SCAN+rVV10's mean errors by pass marks that we fixed beforehand. Its measurements are mostly of small molecules, and its desorptions mostly of weakly bound ones, near 200 K. The 55 free-energy barriers to desorption from metals were 22% off, mostly too high, which passes, but is no better than guessing one value for all (rev-vdW-DF2 was 30% off, mostly too low, and misses). Without Au and Ag r²SCAN+rVV10's error is 32%, which would miss. The 31 on bare oxides and graphite were 18% off, which passes (rev-vdW-DF2 was 29% off, and misses). The 20 prefactors of desorption were 1.5 decades off, mostly too high, which only just passes, but is no better than guessing one value for all. The 16 free-energy barriers to a first reaction on metals were 26% off, mostly too low, which misses (rev-vdW-DF2 was 26% off, mostly too low, and misses). The 14 free-energy barriers to a layer's decomposition on metals were 51% off, mostly too high, which misses, and is no better than guessing one value for all (rev-vdW-DF2 was 50% off, and misses). The worst was four times too high, in a perfect layer that left its fragments no free site, and 3 more layers gave no value. The 10 chances that a precursor reacts at a collision were 4.2 decades off, too high in 8, which misses, and is no better than guessing one value for all (rev-vdW-DF2 was 4.0 decades off, too high in 8, and misses). About half of those references are our estimates from the dose that saturates a face, whereas the calculation is for its best site. The 12 chances that H₂ or CH₄ reacts at a collision with a metal were 1.6 decades off, too high in 12, which passes (rev-vdW-DF2 was 1.0 decades off, too high in 10, and passes). The 43 full layers' densities were 27% off, which misses. On metals the outcome was right for 42 of 43 molecules that react on heating, and 18 of 27 that leave whole, which misses. Another 5 of its slowest cases hadn't ended. No rate was checked for a precursor of Mo, Ru or Hf, on a native oxide, or for any precursor on a layer. The hydroxylated Si₃N₄ slab isn't in its lowest form. The values here count from the slab as it was prepared, unless they say otherwise.", "definitions": "Energies are electronic ones, in eV, with no zero-point term. A binding energy, a top and a reaction energy count from the surface and the molecule apart, and are negative where they lie lower. A reaction's top is its highest saddle, or what stands in for one, and its products may lie higher still. Its barrier is that top above the whole molecule's bound state, as it's given. No barrier was searched between that state and the gas or a path's start, so the desorption barrier is taken as the binding's size. A reaction's values are those of the site where its path was followed, and its product may lie lower at another. A table of the fastest reaction's rates takes each method's own fastest at each temperature. But on a layer each reaction's way in from the gas was followed too, and gives the top where it's the harder step. A layer's loss counts from the intact layer, with any co-reactant apart. It's that of one of the better-held molecules, so a weaker one may go sooner, and the last ones later. A method that has no value for it is given r²SCAN+rVV10's in the fates. Those and the uptakes are a freshly dosed layer's, before any co-reactant. A star marks what is bound to the surface, and ·H a molecule or ligand that has taken up a hydrogen.", "rates": {"about": "Rates are by transition-state theory, from each named method's energies on r²SCAN+rVV10's structures, with a value for each temperature. The spread is the range of the methods' logarithms. rev-vdW-DF2 and optB88-vdW are close kin, so their agreement shows little. Gases are ideal, with their translation, rigid rotation, symmetry number and spin. Calculated vibrations are r²SCAN+rVV10's harmonic ones, of the whole molecule and of the surface's light atoms that it engages. A small imaginary one counts as real, and any under 50 cm⁻¹ is raised to that. Estimated vibrations come from a rule of ours, which turns a gas's rigid motions into soft vibrations and is fitted to calculated ones, so their prefactors are only typical ones. On 919 calculated states, most of them outside that fit, it misses the free energy's thermal part by 12% on average (about 13-fold in a rate at 280 °C), and by far more with bulky ligands, so it's shifted to match a like calculated state where there is one. For a bulky precursor that is bonded or reacting on an insulator's layer, that shift instead comes from fits of ours to how tightly its structure is held, made on about 4,000 calculated states. With each face left out in turn, they miss those states' thermal part by 5% on average (about threefold in a rate at 250 °C). They're less sure in the most crowded states, and at a top that is no saddle. On a conductor's layer the same fits are used, and are less sure, since they were made on insulators. They're corrected there by half of their mean miss on the clean face, for that precursor or else for others. Every site is taken to cover 0.2 nm², to match the calculated one, to ignore its neighbours and to trap each molecule that strikes it while it's empty. Desorption follows from that by detailed balance. “At once” marks a constant over kT/h, about 10¹³ s⁻¹, where this theory fails and no spread is given. A reaction's rate is how fast an unreacted site is converted for good, if that were its only reaction. A product can fall back until its by-product leaves, or until a further step uses it up, which is assumed to take a second. Only the time that a site spends unreacted is counted, so a rate can exceed that step's. A layer's group that leaves as a molecule counts as lost only once it's in the gas. An H atom that splits off an arriving molecule on a metal is assumed not to return. The rate includes the wait for a molecule, so it can't exceed the collisions, and methods that all reach that limit may still differ on the barrier. Tunnelling, other conformers and a weakly bound molecule's free gliding are left out, so the spread isn't the whole error. These are single steps on an ideal face, and not rates of growth.", "celsius": [150, 250, 350], "pressures_Pa": {"precursor": 10, "inhibitor": 100, "co-reactant": 100}}, "surfaces": {"W(110)": {"is": "bare W(110)", "work_function_eV": {"r²SCAN+rVV10": 4.99}}, "hydroxylated Si₃N₄": {"is": "β-Si₃N₄(0001) with 6.0 OH and 6.0 NH per nm²", "note": "The crystal's own narrow channels run straight through the slab, to its held back. Its lowest empty level lies at its back.", "slab's_band_edges_from_the_vacuum_eV": {"r²SCAN+rVV10": {"highest_filled": -6.61, "lowest_empty": -1.92}, "HSE06-D3(BJ)": {"highest_filled": -7.25, "lowest_empty": -2.17}}}}, "precursor_on_the_clean_surfaces": {"W(110)": {"cell": "1.13 nm², 64 atoms before the gas, 3×3 k-points and 510 eV", "whole_molecule": {"held_by": "3 bonds between its Hf and the face's W and 3 bonds between its N and the face's W", "shortest_distances_Å": {"its Hf to the face's W": 2.97, "its N to the face's W": 2.3}, "its_most_stretched_bond": "Hf–N, by 7%", "bader_charge_of_the_bound_molecule_e": -0.37, "binding_energy_eV": {"r²SCAN+rVV10": -4.02, "rev-vdW-DF2": -3.41, "optB88-vdW": -3.36, "spread": "0.66 eV (16%)"}, "vibrations": "calculated", "desorption": {"log10_prefactor_per_second_at_250_C": 23.8, "log10_rate_constant_per_second": {"r²SCAN+rVV10": [-23.7, -14.6, -8.5], "rev-vdW-DF2": [-16.6, -8.8, -3.6], "optB88-vdW": [-15.9, -8.3, -3.2], "spread": [7.8, 6.3, 5.3]}}}, "fastest_reaction_by_r²SCAN+rVV10_at_250_C": {"equation": "Hf(NMe₂)₄ → C₈H₂₃HfN₄* + H*, by C–H scission", "sort": "scission of one of its C–H bonds", "lengths_at_its_top_Å": {"C–H, parting": 1.48}, "bader_charge_of_the_gas's_atoms_at_its_end_e": -1.24, "barrier_eV": {"r²SCAN+rVV10": 0.4, "rev-vdW-DF2": 0.37, "optB88-vdW": 0.44, "spread": "0.07 eV (18%)"}, "top_eV": {"r²SCAN+rVV10": -3.62, "rev-vdW-DF2": -3.04, "optB88-vdW": -2.92, "spread": "0.70 eV (19%)"}, "reaction_energy_eV": {"r²SCAN+rVV10": -4.89, "rev-vdW-DF2": -4.13, "optB88-vdW": -3.96, "spread": "0.93 eV (19%)"}, "vibrations": "calculated", "log10_prefactor_per_second_at_250_C": 13.2}, "log10_rate_of_the_fastest_reaction_per_site_per_second": {"r²SCAN+rVV10": [4.1, 4.1, 4.0], "rev-vdW-DF2": [4.1, 4.1, 4.0], "optB88-vdW": [4.1, 4.1, 4.0], "spread": [0.0, 0.0, 0.0]}, "other_reactions": [{"equation": "Hf(NMe₂)₄ → Hf(NMe₂)₃* + NMe₂*", "doubts": ["Some of these results are doubtful; see the notes after them."], "r²SCAN+rVV10": {"top_eV": -3.58, "reaction_energy_eV": -4.24}, "notes_on_the_results": {"doubts": ["At 250 °C its product mostly falls back.", "One of its bonds parts where no saddle was located, so its saddle is that of another stage."]}}]}, "hydroxylated Si₃N₄": {"cell": "1.50 nm², 150 atoms before the gas, 1×1 k-points and 540 eV", "whole_molecule": {"held_by": "2 hydrogen bonds between its N and the face's H", "shortest_distances_Å": {"its N to the face's H": 1.76}, "bader_charge_of_the_bound_molecule_e": 0.15, "binding_energy_eV": {"r²SCAN+rVV10": -1.04, "rev-vdW-DF2": -0.86, "optB88-vdW": -1.18, "HSE06-D3(BJ)": -1.03, "ωB97M-V": -1.05, "spread": "0.32 eV (31%)"}, "vibrations": "calculated", "desorption": {"log10_prefactor_per_second_at_250_C": 20.6, "log10_rate_constant_per_second": {"r²SCAN+rVV10": [9.3, 11.5, 12.9], "rev-vdW-DF2": [11.4, "at once", "at once"], "optB88-vdW": [7.6, 10.1, 11.8], "HSE06-D3(BJ)": [9.4, 11.6, 13.0], "ωB97M-V": [9.2, 11.4, 12.8], "spread": [3.8, null, null]}}}, "fastest_reaction_by_r²SCAN+rVV10_at_250_C": {"equation": "O–H* + Hf(NMe₂)₄ → O–Hf(NMe₂)₃* + HNMe₂", "doubts": ["Some of these results are doubtful; see the notes after them."], "sort": "exchange of its NMe₂ with the face's O–H", "lengths_at_its_top_Å": {"O–H, parting": 1.16, "H–N, forming": 1.34, "Hf–O, forming": 3.83}, "barrier_eV": {"r²SCAN+rVV10": 0.08, "rev-vdW-DF2": -0.01, "optB88-vdW": 0.05, "HSE06-D3(BJ)": 0.03, "ωB97M-V": 0.19, "spread": "0.20 eV"}, "top_eV": {"r²SCAN+rVV10": -0.95, "rev-vdW-DF2": -0.87, "optB88-vdW": -1.14, "HSE06-D3(BJ)": -1.0, "ωB97M-V": -0.86, "spread": "0.28 eV (29%)"}, "reaction_energy_with_the_by_product_in_the_gas_eV": {"r²SCAN+rVV10": -1.59, "rev-vdW-DF2": -1.44, "optB88-vdW": -1.69, "HSE06-D3(BJ)": -1.73, "ωB97M-V": -1.68, "spread": "0.29 eV (18%)"}, "desorption_barrier_of_the_by_product_eV": {"r²SCAN+rVV10": 0.32, "rev-vdW-DF2": 0.21, "optB88-vdW": 0.32, "HSE06-D3(BJ)": 0.19, "ωB97M-V": 0.33, "spread": "0.14 eV (44%)"}, "vibrations": "calculated", "notes_on_the_results": {"doubts": ["Another proposed path, which might be lower, came to nothing in DFT."]}}, "log10_rate_of_the_fastest_reaction_per_site_per_second": {"r²SCAN+rVV10": [4.1, 4.1, 4.0], "rev-vdW-DF2": [4.1, 4.1, 3.7], "optB88-vdW": [4.1, 4.1, 4.0], "HSE06-D3(BJ)": [4.1, 4.1, 4.0], "ωB97M-V": [4.1, 4.1, 3.7], "spread": [0.0, 0.0, 0.3]}, "other_reactions": [{"equation": "N–H* + Hf(NMe₂)₄ → N–Hf(NMe₂)₃* + HNMe₂", "doubts": ["Some of these results are doubtful; see the notes after them."], "r²SCAN+rVV10": {"top_eV": -0.35}, "notes_on_the_results": {"doubts": ["Its top is a constrained structure, and no saddle."]}}]}}, "inhibitor_on_the_clean_surfaces": {"W(110)": {"cell": "1.13 nm², 64 atoms before the gas, 3×3 k-points and 540 eV", "doubts": ["Some of these results are doubtful; see the notes after them."], "whole_molecule": {"held_by": "2 bonds between its Si and the face's W and 4 bonds between its O and the face's W", "shortest_distances_Å": {"its Si to the face's W": 2.61, "its O to the face's W": 2.15}, "its_most_stretched_bond": "Si–O, by 26%", "bader_charge_of_the_bound_molecule_e": -0.95, "binding_energy_eV": {"r²SCAN+rVV10": -2.41, "rev-vdW-DF2": -2.03, "optB88-vdW": -2.0, "spread": "0.41 eV (17%)"}, "vibrations": "calculated", "desorption": {"log10_prefactor_per_second_at_250_C": 21.8, "log10_rate_constant_per_second": {"r²SCAN+rVV10": [-6.4, -1.0, 2.6], "rev-vdW-DF2": [-1.8, 2.7, 5.8], "optB88-vdW": [-1.5, 3.0, 6.0], "spread": [4.9, 4.0, 3.4]}}}, "fastest_reaction_by_r²SCAN+rVV10_at_250_C": {"equation": "Si(nPr)(OMe)₃ → C₆H₁₅O₃Si* + H*, by C–H scission", "doubts": ["Some of these results are doubtful; see the notes after them."], "sort": "scission of one of its C–H bonds", "lengths_at_its_top_Å": {"C–H, parting": 1.46}, "bader_charge_of_the_gas's_atoms_at_its_end_e": -1.93, "barrier_eV": {"r²SCAN+rVV10": 0.49, "rev-vdW-DF2": 0.49, "optB88-vdW": 0.56, "spread": "0.07 eV (14%)"}, "top_eV": {"r²SCAN+rVV10": -1.93, "rev-vdW-DF2": -1.54, "optB88-vdW": -1.44, "spread": "0.49 eV (25%)"}, "reaction_energy_eV": {"r²SCAN+rVV10": -3.48, "rev-vdW-DF2": -2.91, "optB88-vdW": -2.77, "spread": "0.71 eV (20%)"}, "vibrations": "calculated and estimated", "log10_prefactor_per_second_at_250_C": 13.6, "notes_on_the_results": {"doubts": ["In its product's settled form a further bond (Si–O) is 53% longer than in the gas, and so has all but parted.", "Its reaction energy is that of a lower form of the product, to which no way was calculated."]}}, "other_reactions": [{"equation": "Si(nPr)(OMe)₃ → Si(nPr)(OMe)₂* + OMe*", "doubts": ["Some of these results are doubtful; see the notes after them."], "r²SCAN+rVV10": {"top_eV": -2.28, "reaction_energy_eV": -3.14}, "notes_on_the_results": {"doubts": ["Its reaction energy is that of a lower form of the product, to which no way was calculated."]}}], "notes_on_the_results": {"doubts": ["The bound molecule has a bond far longer than in the gas (Si–O, by 26%), so it's only loosely called whole."]}}, "hydroxylated Si₃N₄": {"cell": "1.50 nm², 150 atoms before the gas, 1×1 k-points and 540 eV", "whole_molecule": {"held_by": "2 hydrogen bonds between its O and the face's H", "shortest_distances_Å": {"its O to the face's H": 1.72}, "bader_charge_of_the_bound_molecule_e": 0.06, "binding_energy_eV": {"r²SCAN+rVV10": -1.06, "rev-vdW-DF2": -0.94, "optB88-vdW": -1.23, "HSE06-D3(BJ)": -1.05, "ωB97M-V": -1.13, "spread": "0.29 eV (27%)"}, "vibrations": "calculated", "desorption": {"log10_prefactor_per_second_at_250_C": 19.4, "log10_rate_constant_per_second": {"r²SCAN+rVV10": [8.0, 10.2, 11.7], "rev-vdW-DF2": [9.5, 11.4, 12.7], "optB88-vdW": [6.1, 8.7, 10.4], "HSE06-D3(BJ)": [8.2, 10.4, 11.8], "ωB97M-V": [7.2, 9.6, 11.2], "spread": [3.4, 2.7, 2.3]}}}, "fastest_reaction_by_r²SCAN+rVV10_at_250_C": {"equation": "O–H* + Si(nPr)(OMe)₃ → O–Si(nPr)(OMe)₂* + MeOH", "doubts": ["Some of these results are doubtful; see the notes after them."], "sort": "exchange of its OMe with the face's O–H", "lengths_at_its_top_Å": {"O–H, parting": 1.39, "Si–O, parting": 1.77, "H–O, forming": 1.07, "Si–O, forming": 2.12}, "barrier_eV": {"r²SCAN+rVV10": 1.2, "rev-vdW-DF2": 1.16, "optB88-vdW": 1.21, "HSE06-D3(BJ)": 1.21, "ωB97M-V": 1.23, "spread": "0.07 eV (6%)"}, "top_eV": {"r²SCAN+rVV10": 0.13, "rev-vdW-DF2": 0.22, "optB88-vdW": -0.01, "HSE06-D3(BJ)": 0.17, "ωB97M-V": 0.11, "spread": "0.23 eV (177%)"}, "reaction_energy_with_the_by_product_in_the_gas_eV": {"r²SCAN+rVV10": -0.72, "rev-vdW-DF2": -0.63, "optB88-vdW": -0.84, "HSE06-D3(BJ)": -0.83, "ωB97M-V": -0.82, "spread": "0.21 eV (29%)"}, "the_same_with_the_product_settled_to_a_lower_form_which_the_rates_do_not_use_eV": {"r²SCAN+rVV10": -0.86, "rev-vdW-DF2": -0.72, "optB88-vdW": -0.97, "HSE06-D3(BJ)": -0.93, "ωB97M-V": -0.99, "spread": "0.27 eV (31%)"}, "desorption_barrier_of_the_by_product_eV": {"r²SCAN+rVV10": 0.62, "rev-vdW-DF2": 0.52, "optB88-vdW": 0.63, "HSE06-D3(BJ)": 0.52, "ωB97M-V": 0.62, "spread": "0.11 eV (18%)"}, "vibrations": "calculated", "log10_prefactor_per_second_at_250_C": 11.6, "notes_on_the_results": {"doubts": ["Another proposed path, which might be lower, came to nothing in DFT."]}}, "other_reactions": [{"equation": "N–H* + Si(nPr)(OMe)₃ → N–Si(nPr)(OMe)₂* + MeOH", "no_result": "DFT followed it, but its top, its product or its rate was unsound, so its values are left out. As calculated it wasn't clearly faster than those that are given, though it might be."}]}}, "inhibitor_layers": {"W(110)": {"form": "a layer of SiC₅H₁₃O₂ and CH₂O from Si(nPr)(OMe)₃, held by Si–W and O–W bonds (Si(nPr)(OMe)₃ → SiC₅H₁₃O₂* + CH₂O* + ½ H₂)", "doubts": ["Some of these results are doubtful; see the notes after them."], "molecules_in_the_cell": 3, "molecules_per_nm2": 2.0, "height_Å": 6.3, "bonds_to_the_face_of_its_largest_fragment": {"Si–W": {"for_each_molecule": 1.0, "mean_Å": 2.51}, "O–W": {"for_each_molecule": 2.0, "mean_Å": 2.21}}, "share_of_the_face_hidden_from_above": 0.98, "widest_opening_from_above_Å": 0.8, "widest_opening_with_one_missing_Å": 5.0, "energy_of_adding_the_first_eV": {"r²SCAN+rVV10": -2.94, "rev-vdW-DF2": -2.58, "optB88-vdW": -2.53, "spread": "0.41 eV (14%)"}, "loss_by_heat": {"equation": "C₅H₁₃O₂Si* → C₃H₇* + C₂H₆O₂Si*", "doubts": ["Some of these results are doubtful; see the notes after them."], "top_eV": {"r²SCAN+rVV10": 1.56, "rev-vdW-DF2": 1.5, "optB88-vdW": 1.53, "spread": "0.06 eV (4%)"}, "reaction_energy_eV": {"r²SCAN+rVV10": 1.3, "rev-vdW-DF2": 1.28, "optB88-vdW": 1.33, "spread": "0.05 eV (4%)"}, "vibrations": "estimated", "notes_on_the_results": {"doubts": ["By r²SCAN+rVV10 at 250 °C its product mostly falls back, so its rate of crossing is an upper limit on its decomposing by this path.", "A stretch of its way has no located saddle, and a higher one may lie there.", "Its top has no imaginary vibration among the atoms that were moved, so it's very flat, or needs more of the face to move.", "In C₅H₁₃O₂Si* → C₃H₇* + C₂H₆O₂Si* nothing was followed to the gas. Its products lie where the path ended, which may be far above their lowest places. So the molecule may decompose nearly as fast as it crosses that top.", "Its molecules also rest on the face by a fully bonded N, O or S. Scissions at that atom weren't searched, so the layer may go far sooner than this."]}}, "notes_on_the_results": {"doubts": ["The program warned of the cell with 4 molecules (density in vacuum)."]}}, "hydroxylated Si₃N₄": {"form": "a layer of SiC₅H₁₃O₂ from Si(nPr)(OMe)₃, held by Si–O bonds, in place of some of the face's H (Si(nPr)(OMe)₃ + H* → SiC₅H₁₃O₂* + CH₄O)", "molecules_in_the_cell": 3, "molecules_per_nm2": 2.0, "height_Å": 4.2, "bonds_to_the_face": {"Si–O": {"for_each_molecule": 1.0, "mean_Å": 1.62}}, "hydrogen_bonds": {"the face's N–H to its O": {"for_each_molecule": 0.7, "mean_Å": 2.17}, "the face's O–H to its O": {"for_each_molecule": 0.7, "mean_Å": 1.97}}, "share_of_the_face_hidden_from_above": 0.93, "widest_opening_from_above_Å": 1.1, "widest_opening_with_one_missing_Å": 5.3, "face's_protons_left_in_the_cell": {"N–H": 9, "O–H": 6}, "energy_of_adding_the_first_eV": {"r²SCAN+rVV10": -0.86, "rev-vdW-DF2": -0.72, "optB88-vdW": -0.98, "HSE06-D3(BJ)": -0.93, "ωB97M-V": -0.99, "spread": "0.27 eV (31%)"}, "notes_on_the_results": {"doubts": ["By r²SCAN+rVV10 this form wouldn't be taken up in 100 s at 100 Pa and then stay for a second, between 100 and 300 °C, so the layer may not form."]}}}, "precursor_on_a_full_layer": {"W(110)": {"note": "These take the layer as given, though r²SCAN+rVV10 doesn't show it to stay at 350 °C.", "cell": "1.48 nm², with 159 atoms in the slab and its layer, 2×2 k-points and a cutoff of 540 eV", "doubts": ["Some of these results are doubtful; see the notes after them."], "whole_molecule": {"held_by": "no bond or hydrogen bond, going by distances", "shortest_distances_Å": {"its H to an inhibitor's H": 2.02}, "height_of_its_Hf_above_the_undisturbed_layer's_highest_heavy_atom_Å": 1.0, "bader_charge_of_the_bound_molecule_e": 0.01, "binding_energy_eV": {"r²SCAN+rVV10": -0.89, "rev-vdW-DF2": -0.74, "optB88-vdW": -1.1, "spread": "0.36 eV (40%)"}, "vibrations": "estimated", "desorption": {"log10_prefactor_per_second_at_250_C": 19.1, "log10_rate_constant_per_second": {"r²SCAN+rVV10": [9.8, 11.6, 12.8], "rev-vdW-DF2": [11.7, "at once", "at once"], "optB88-vdW": [7.4, 9.6, 11.1], "spread": [4.3, null, null]}}}, "fastest_reaction_by_r²SCAN+rVV10_at_250_C": {"equation": "Hf(NMe₂)₄ → C₈H₂₃HfN₄* + H*, by C–H scission", "doubts": ["Some of these results are doubtful; see the notes after them."], "sort": "scission of one of its C–H bonds", "lengths_at_its_top_Å": {"C–H, parting": 1.59}, "barrier_eV": {"r²SCAN+rVV10": 1.41, "rev-vdW-DF2": 1.51, "optB88-vdW": 1.54, "spread": "0.13 eV (9%)"}, "top_eV": {"r²SCAN+rVV10": 0.51, "rev-vdW-DF2": 0.78, "optB88-vdW": 0.45, "spread": "0.33 eV (65%)"}, "vibrations": "estimated", "log10_prefactor_per_second_at_250_C": 10.4, "notes_on_the_results": {"doubts": ["By r²SCAN+rVV10 at 250 °C its H could return within a second, so its rate holds only if that H is carried off.", "Its saddle wasn't followed down to the reactants and the products.", "The search moved inhibitors by up to 2.5 Å across the face, and the energies include that. No barrier to those moves was calculated, so the layer may block more than this shows."]}}, "log10_rate_of_the_fastest_reaction_per_site_per_second": {"r²SCAN+rVV10": [-9.7, -8.8, -8.1], "rev-vdW-DF2": [-12.8, -11.3, -10.3], "optB88-vdW": [-8.8, -8.1, -7.6], "spread": [4.0, 3.2, 2.7]}, "other_reactions": [{"equation": "Hf(NMe₂)₄ → Hf(NMe₂)₃* + NMe₂*", "doubts": ["Some of these results are doubtful; see the notes after them."], "r²SCAN+rVV10": {"top_eV": 0.8}, "notes_on_the_results": {"doubts": ["At 250 °C its product mostly falls back.", "The search moved inhibitors by up to 2.8 Å across the face, and the energies include that. No barrier to those moves was calculated, so the layer may block more than this shows."]}}, {"equation": "[CH₂O]* + Hf(NMe₂)₄ → NMe₂* + [CH₂O]Hf(NMe₂)₃*, where the inhibitor's group is in square brackets", "doubts": ["Some of these results are doubtful; see the notes after them."], "r²SCAN+rVV10": {"top_eV": 1.34}, "notes_on_the_results": {"doubts": ["At 250 °C its product mostly falls back.", "Its saddle wasn't followed down to the reactants and the products."]}}], "notes_on_the_results": {"doubts": ["The search moved inhibitors by up to 2.4 Å across the face, and the energies include that. No barrier to those moves was calculated, so the layer may block more than this shows."]}}, "hydroxylated Si₃N₄": "It wasn't calculated, since this layer isn't shown to stay at any of these temperatures, by any of the methods."}, "precursor_on_a_layer_with_one_molecule_missing": {"W(110)": {"note": "These take the layer as given, though r²SCAN+rVV10 doesn't show it to stay at 350 °C.", "cell": "1.48 nm², with 134 atoms in the slab and its layer, 2×2 k-points and a cutoff of 540 eV", "not_searched": ["No further reaction was searched, since in the learned potential the precursor reacts freely with the face itself."], "whole_molecule": {"held_by": "bonding of its Hf to an inhibitor's O and bonding of its N to the face's W", "shortest_distances_Å": {"its N to the face's W": 2.31, "its Hf to an inhibitor's O": 2.3}, "height_of_its_Hf_above_the_undisturbed_layer's_highest_heavy_atom_Å": -1.4, "bader_charge_of_the_bound_molecule_e": -0.02, "binding_energy_eV": {"r²SCAN+rVV10": -1.97, "rev-vdW-DF2": -1.56, "optB88-vdW": -1.9, "spread": "0.41 eV (21%)"}, "vibrations": "estimated", "desorption": {"log10_prefactor_per_second_at_250_C": 23.6, "log10_rate_constant_per_second": {"r²SCAN+rVV10": [0.1, 4.6, 7.6], "rev-vdW-DF2": [5.0, 8.6, 11.0], "optB88-vdW": [1.0, 5.3, 8.2], "spread": [4.9, 4.0, 3.4]}}}, "fastest_reaction_by_r²SCAN+rVV10_at_250_C": {"equation": "Hf(NMe₂)₄ → C₈H₂₃HfN₄* + H*, by C–H scission", "sort": "scission of one of its C–H bonds", "lengths_at_its_top_Å": {"C–H, parting": 1.47}, "barrier_eV": {"r²SCAN+rVV10": 0.39, "rev-vdW-DF2": 0.39, "optB88-vdW": 0.46, "spread": "0.07 eV (18%)"}, "top_eV": {"r²SCAN+rVV10": -1.58, "rev-vdW-DF2": -1.17, "optB88-vdW": -1.43, "spread": "0.41 eV (26%)"}, "reaction_energy_eV": {"r²SCAN+rVV10": -3.08, "rev-vdW-DF2": -2.47, "optB88-vdW": -2.65, "spread": "0.61 eV (20%)"}, "vibrations": "estimated", "log10_prefactor_per_second_at_250_C": 13.1, "notes_on_the_results": {"doubts": ["The search met a form of the layer that lies 0.20 eV below the one that it was given, and its energies count from that."]}}, "log10_rate_of_the_fastest_reaction_per_site_per_second": {"r²SCAN+rVV10": [4.1, 4.1, 4.0], "rev-vdW-DF2": [4.1, 4.1, 3.3], "optB88-vdW": [4.1, 4.1, 4.0], "spread": [0.0, 0.0, 0.7]}, "notes_on_the_results": {"doubts": ["The search met a form of the layer that lies 0.20 eV below the one that it was given, and its energies count from that."]}}, "hydroxylated Si₃N₄": "It wasn't calculated, since this layer isn't shown to stay at any of these temperatures, by any of the methods."}, "comparison": {"about": "These are calculated steps on ideal slabs, and no forecast of whether or where a film grows, even where the methods agree. A rule that we built on such steps called 22 of 50 published cases of selective deposition rightly (44%), where always saying “no selectivity” gets 25. What follows comes from the same states as the rates above. The precursor's uptake is how often an empty site gains it for at least a second. Where the bound molecule stays that long, every collision is assumed to count, less any that a calculated saddle before that state turns back. Otherwise it's the collisions times the chance of its likeliest reaction that leaves its central atom there. It has a range where a product can fall back or carry that atom off, or where the whole molecule, if it ignored its neighbours, would fill most sites but leaves within a second, as the further step that uses that state up takes a second or no time. Where r²SCAN+rVV10 has a by-product leave within that second, its calculated exit is the further step, and gives no range. By our own criterion the inhibitor stays where a lone molecule takes the layer's form within 100 s at 100 Pa, and then can't return to the gas within a second. A form that loses an H to a metal, or an acidic one to a bare metallic nitride's N or a metal's adsorbed O (whose hop to the metal is assumed), stays instead unless it's over 0.2 eV uphill in free energy, with that H adsorbed or gone as H₂ at 0.1 Pa, and always where we lack the H's energy. The layer is then taken to be complete, unless heat removes one of its molecules, or takes one over the top of a scission on a metal (other than a β hydrogen's), within a second, which may only thin it, and the precursor then has no rate. Nor has it where a form that wouldn't last crosses such a top, or loses one of two fragments other than H, sooner than it returns to the gas. Otherwise, where no form stays the surface is taken to be clean, though a few molecules may still break there, and where only another form does, whose layer wasn't calculated, the precursor has no rate. A layer is full by our own cut-off on what a further molecule gains, and a missing molecule's site is as it was before the inhibitor came. Further bonds, cross-links and reactions of a molecule's leftover ligands are left out, and only a few sorts of loss were searched. A form that has given off a by-product is assumed not to return, though on a hydroxylated oxide it might, by taking a neighbouring OH's proton.", "the_inhibitor's_fate": {"W(110)": {"note": "These leave out a possible way of decomposing, which wasn't searched.", "r²SCAN+rVV10": ["stays unless it decomposes", "stays unless it decomposes", "may decompose"], "rev-vdW-DF2": ["stays unless it decomposes", "stays unless it decomposes", "may decompose"], "optB88-vdW": ["stays unless it decomposes", "stays unless it decomposes", "may decompose"]}, "hydroxylated Si₃N₄": {"r²SCAN+rVV10": ["reacts too slowly to stay", "reacts too slowly to stay", "reacts too slowly to stay"], "rev-vdW-DF2": ["reacts too slowly to stay", "reacts too slowly to stay", "reacts too slowly to stay"], "optB88-vdW": ["reacts too slowly to stay", "reacts too slowly to stay", "reacts too slowly to stay"], "HSE06-D3(BJ)": ["reacts too slowly to stay", "reacts too slowly to stay", "reacts too slowly to stay"], "ωB97M-V": ["reacts too slowly to stay", "reacts too slowly to stay", "reacts too slowly to stay"]}}, "log10_of_the_precursor's_uptake_on_W(110)_over_that_on_hydroxylated Si₃N₄": {"without the inhibitor": {"r²SCAN+rVV10": [0.0, 0.0, 0.1], "rev-vdW-DF2": [0.0, 0.0, 0.3], "optB88-vdW": [0.0, 0.0, 0.0], "spread": [0.0, 0.0, 0.3]}}, "at_250_C": {"the inhibitor": "By r²SCAN+rVV10, on W(110) the inhibitor stays unless it decomposes, and on hydroxylated Si₃N₄ it reacts too slowly to stay. On W(110) heat breaks up a better-held molecule of the layer in very roughly 10^2 s (C₅H₁₃O₂Si* → C₃H₇* + C₂H₆O₂Si*, +1.3 eV), though its fragments lie so high, where its path ended, that they would nearly always rejoin. What that leaves can differ from the calculated gap. On W(110) the layer may decompose far sooner than calculated, by a scission that wasn't searched. On W(110) each of its molecules keeps a reactive group on its Si, whose further reactions are left out. On W(110) no rate is given for the layer's loss by H₂O. On hydroxylated Si₃N₄ the inhibitor would react in about 10^4.4 s, so a longer dose or a slightly lower barrier would leave some of it.", "without the inhibitor": "By r²SCAN+rVV10, on W(110) the precursor binds by 4.0 eV and stays, and is assumed to be taken up at every collision, which is an upper limit, as any barrier on its way in is left out. On hydroxylated Si₃N₄ the precursor is taken up by reacting (O–H* + Hf(NMe₂)₄ → O–Hf(NMe₂)₃* + HNMe₂), at about 10^4 s⁻¹. Its calculated uptake is within tenfold on the two by all 3 methods. It's over 1 s⁻¹ on both by all 3 methods."}}, "run_times": {"about": "Measured hours of all the calculations that this pair draws on, most of which other records share. A card is a GPU.", "programs": ["dft", "dft", "PET-MAD-S 1.6.0", "simple-dftd3 1.7"], "r²SCAN+rVV10": {"core_hours": 1991.07}, "rev-vdW-DF2": {"core_hours": 167.19}, "optB88-vdW": {"core_hours": 176.53}, "HSE06-D3(BJ)": {"core_hours": 5.12, "card_hours": 0.13}, "ωB97M-V": {"core_hours": 12.64, "card_hours": 0.28}, "searches, and other runs": {"core_hours": 787.61, "card_hours": 0.34}}}